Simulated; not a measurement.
{"property": "adsorption energy", "adsorbate": "CF2", "adsorbate_name": "difluorocarbene", "adsorbate_formula": "CF2", "surface": "bare MgO(100)", "series": ["Adsorption of CF2 on bare oxides, changing the oxide"], "definition": "The energy of the slab with one adsorbate, less those of the relaxed clean slab and the free adsorbate, so that a negative one means binding. It has no zero-point, thermal or spin–orbit term.", "method": "Plane-wave PAW DFT, with a dipole correction and Gaussian smearing of 0.01 eV, extrapolated to none. r²SCAN+rVV10 relaxed the slabs at a cutoff of 570 eV with the Γ point. rev-vdW-DF2, RPBE-D3, HSE06-D3 and ωB97M-V are self-consistent single points on those structures, at 510 eV (570 for ωB97M-V). D3 is the dftd3 library's, with zero damping for RPBE and Becke–Johnson damping for HSE06. The free adsorbate is in a box, at Γ. The DFT code's cutoffs are the middle of a smooth edge, and its single points have its search for lower electronic states. The slab's runs have no spin, and that with the adsorbate was tested for a magnetic state.", "slab": "The slab was cut from the bulk crystal, with 3 planes, of which the lowest is held. Its back is bare and relaxed. Its cell has 48 Mg and 48 O, and one adsorbate on one side, which is 0.71 per nm².", "search": "The learned potential PET-MAD with D3 proposed poses from 80 starts and 24 further moves, and a second search proposed other sites for a product. DFT took a few steps in 9 trials, and went on to relax 3. The search was for the whole molecule, and didn't look for its reactions, whose products may lie much lower. Starts were put in contact, so a barrier may lie between the gas and a structure here.", "known_errors": "Against 25 measured energies of small molecules on bare MgO, TiO₂ and ZnO, r²SCAN+rVV10 passed our check. It missed them by 0.12 eV on average (20% of their mean), always binding too strongly, and changes between like cases by 0.08 eV (23%). The other methods' errors in the energies were 9% in rev-vdW-DF2, 17% in RPBE-D3, 24% in HSE06-D3 and 19% in ωB97M-V. None of those adsorbates had F, so this case counts as unchecked. In 76 adsorptions of molecules on silicon and, less often, its oxide and nitride, mostly weak ones, the mean differences from our values corrected to CCSD(T) were 8% (0.05 eV) for r²SCAN+rVV10, 10% for rev-vdW-DF2, 12% for ωB97M-V, 15% for RPBE-D3 and 17% for HSE06-D3. In 70 random cases, two searches that were at least as thorough as this one differed by over 0.05 eV in five (by up to 1.2 eV, or about 50%), and in a sixth only one of them found a minimum with the molecule whole. So a lower structure is missed in a few per cent or more. In 25 cases, 1.3 to 2 times the area moved the energy by 0.02 eV on average (1%), and 0.19 at most. In 27 cases on nine crystalline faces, a slab half as thick again moved it by 0.01 eV on average (1%) and 0.08 at most, but on rutile TiO₂(110) the thickness moved it by up to 0.3 eV (12%).", "adsorption_energy_eV": {"r²SCAN+rVV10": -1.75, "rev-vdW-DF2": -1.47, "RPBE-D3": -1.21, "HSE06-D3": -1.72, "ωB97M-V": -1.54}, "agreement": "The 5 functionals agree on the sign. They span 0.54 eV, or 31% of r²SCAN+rVV10's value.", "lower_product_from_another_start": {"about": "So in r²SCAN+rVV10 the whole adsorbate is at best metastable. The barrier to this wasn't calculated and may be high, and other products may lie lower.", "binding": "It is split into CO (with O from the slab, bonded to the surface's Mg) and 2 × F (bonded to the surface's Mg). Within the adsorbate 2 C–F bonds opened. Within the slab 5 Mg–O bonds opened.", "energy_from_the_same_zero_eV": {"r²SCAN+rVV10": -3.83, "rev-vdW-DF2": -3.62, "RPBE-D3": -3.67, "HSE06-D3": -3.71, "ωB97M-V": -3.8}}, "in_r²SCAN+rVV10": {"geometry": {"about": "A bond here is a distance within 0.4 Å of the sum of two covalent radii, or 0.3 Å with H.", "binding": "Its C is bonded to 1 Mg and 1 O of the surface; 2 of its F are each bonded to 1 Mg of the surface.", "bonds_to_the_surface": {"adsorbate C (which had bonds to 2 F) to surface Mg (which had bonds to 5 O)": {"ang": [2.15], "bond_index_ICOBI": [0.18]}, "adsorbate C (which had bonds to 2 F) to surface O (which had bonds to 5 Mg)": {"ang": [1.4], "bond_index_ICOBI": [1.07]}, "adsorbate F (which had bonds to 1 C) to surface Mg (which had bonds to 5 O)": {"ang": [2.22, 2.23], "bond_index_ICOBI": [0.07, 0.07]}}, "height_of_its_lowest_C_over_the_outermost_Mg_and_O_ang": 1.31, "its_most_changed_bonds_free_and_adsorbed_ang": {"C–F": [[1.305, 1.455], [1.305, 1.453]]}, "angles_free_and_adsorbed_deg": {"at its bonded C": [[104.5], [101.4]]}, "largest_move_in_the_slab_but_for_H_ang": {"Mg": 0.22}, "shortest_distance_to_its_periodic_images_ang": 10.4}, "parts_of_the_energy_eV": {"straining_the_slab": 0.75, "straining_the_adsorbate": 0.72, "joining_the_two_in_those_shapes": -3.22}, "rVV10's_term_within_the_whole_eV": -0.18, "bader_charges_e": {"net_on_the_adsorbate's_atoms": -0.35, "at_its_closest_bonds_before_and_after": {"adsorbate C (which had bonds to 2 F)": [1.37, 1.06], "surface O (which had bonds to 5 Mg)": [-1.74, -1.47], "adsorbate F (which had bonds to 1 C)": [-0.69, -0.7], "surface Mg (which had bonds to 5 O)": [1.74, 1.73]}}, "dipole_of_the_free_adsorbate_debye": 0.68, "shift_of_the_vacuum_level_on_adsorption_eV": 0.55, "vibrations": {"about": "Harmonic and unscaled. The slab is fixed but for atoms bonded to the adsorbate (unless 6.5 or more times as heavy as their partner), so some modes are partly the slab's. The zero-point change is with all of it fixed. The adsorbed list has only modes with over 12% of their kinetic energy on the adsorbate. Modes against the surface are rough, and those under 100 cm⁻¹ aren't listed.", "free_per_cm": [1214, 1086, 669], "adsorbed_per_cm": [1066, 881, 783, 671, 541, 454, 439, 294, 231, 170, 164, 131], "change_of_zero_point_energy_on_adsorption_eV": 0.08}, "structure": {"about": "In Å, from the slab's nearest atom, with z along the outward normal.", "cell_ang": [[11.866, 0.0, 0.0], [0.0, 11.866, 0.0], [0.0, 0.0, 21.0]], "adsorbate": ["C -0.47 0.47 1.23", "F 0.76 0.83 1.91", "F -0.83 -0.76 1.91"], "nearest_atoms_of_the_slab": ["O 0.00 0.00 0.00", "Mg -1.71 1.71 0.00", "Mg -1.65 -1.48 -0.02", "Mg 1.48 1.64 -0.03", "O -0.09 3.08 -0.10", "O -3.09 0.09 -0.10", "O 2.89 0.08 -0.09", "O -0.08 -2.90 -0.09", "Mg 1.48 -1.48 -0.09", "Mg -0.11 0.10 -2.21", "O 2.89 3.07 -0.07", "O -3.08 -2.90 -0.07", "O -1.57 1.57 -2.15"]}}, "orbital_levels_from_the_vacuum_eV": {"about": "A thin slab's edges differ from a thick crystal's, and may be those of either face. An empty level within 1.2 eV of the vacuum is left out.", "r²SCAN+rVV10": {"clean_slab_over_the_whole_zone": {"highest_filled": -5.45, "lowest_empty": -1.36}, "free_adsorbate": {"highest_filled": -7.59, "lowest_empty": -3.33}, "with_the_adsorbate_on_the_mesh": {"highest_filled": -5.31, "lowest_empty": -1.8, "shares_of_those_on_the_adsorbate": [0.6, 0.01]}}, "HSE06": {"clean_slab_over_the_whole_zone": {"highest_filled": -6.1, "lowest_empty": -1.22}, "free_adsorbate": {"highest_filled": -8.5, "lowest_empty": -2.8}, "with_the_adsorbate_on_the_mesh": {"highest_filled": -5.98, "lowest_empty": -1.69, "shares_of_those_on_the_adsorbate": [0.6, 0.01]}}}, "runs_below": "They are those on the slab with its adsorbate, and any that ran out of memory. The references' had like inputs, and are left out with their warnings. The first steps were stopped after six on purpose, which the DFT code can call a failure.", "run_times": ["search for poses with the learned potential PET-MAD-S 1.6.0 and D3 (99 atoms): 587 s on 16 vCPUs (AMD EPYC).", "r²SCAN+rVV10 first steps from several poses in the DFT code, 3 runs (99 atoms): 155 to 249 s each on 8 vCPUs (AMD EPYC).", "r²SCAN+rVV10 relaxation, 2 runs (99 atoms): 67 to 163 s each on 8 vCPUs (AMD EPYC).", "relaxations with a learned potential, and not DFT (99 atoms): 25 s on one shared H100.", "r²SCAN+rVV10 forces at displaced structures, for vibrations, in the DFT code (99 atoms): 1,163 s on 8 vCPUs (AMD EPYC).", "r²SCAN+rVV10 single point, 2 runs (99 atoms): 97 to 167 s each on 8 vCPUs (AMD EPYC).", "rev-vdW-DF2 and RPBE single points, 2 runs (99 atoms): 42 to 51 s each on 8 vCPUs (AMD EPYC).", "HSE06 single point, 2 runs (99 atoms): 15 to 19 s each on one H200.", "ωB97M-V single point, 2 runs (99 atoms): 15 to 16 s each on one H200."]}